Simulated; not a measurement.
{"formula": "Ca3MnN4", "space_group": "Pnma", "property": "orbital make-up of the electronic states", "method": {"name": "r²SCAN, with Löwdin's projections of the states", "program": "our DFT code", "known_error": "In our tests on 61 crystals, our DFT code and VASP agreed within 0.05 eV on a centre and 1 point on a share nine times in ten, but another choice of orbitals often changes a share by 10 to 60% of itself, and typically moves a centre by 0.1 eV, or by 0.3 for an early metal's d and 0.7 for a metal's p."}, "notes": ["Our DFT code projects the states on free atoms' orbitals, made orthogonal by Löwdin's method, and our own script averages over energy, so counts and shares are approximate.", "A shell's centre is the mean energy of the middle 80% of its filled states, over all its element's atoms, and its marks are the means around their 10% and 90% points. Its count includes its share of the bonds, so a formally empty shell has one too.", "What a shell has below the lowest energy that is counted, as in the 2s bands of N, O and F, is left out, so its count can be short.", "Energies are from the Fermi level, and states are counted down to −12 eV. A shell may have gaps between its marks, so its centre is a mean and needn't be a level. Weight in a distant band can pull a mark far out, and the centre too.", "Densities of states are of both spins, and are converged to about 5%, except beside narrow peaks and in dips. Those at the Fermi level are averaged over about 0.1 eV, so beside a steep edge they take in its tail.", "The rest of the states lies in shells that aren't named, such as most elements' outer s, or in no orbital, as between the atoms. Most metals' empty p shells aren't projected on, so their neighbours' counts and shares take in part of that weight.", "The empty d shell of Ca is projected on for the shares, and not for the counts.", "The d shell of Ca is wide enough to take in part of the neighbours' states, so its weight at the Fermi level can be too high.", "The remaining notes are on the crystal's structure and ground state.", "r²SCAN can give a metal moments that are too large, or that the real one lacks, and can choose the wrong order."], "caution": "The crystal's structure or ground state is in some doubt; see the notes after the results.", "structure": {"cell": {"a": 7.02, "b": 8.268, "c": 7.37}, "sites": [["Ca", "4c", 0.1461, 0.25, 0.0547], ["Ca", "8d", 0.0572, 0.5436, 0.2825], ["Mn", "4c", 0.2154, 0.25, 0.509], ["N", "4c", 0.192, 0.25, 0.7449], ["N", "4c", 0.4921, 0.25, 0.0861], ["N", "8d", 0.1685, 0.5747, 0.953]], "relaxed_in": "r²SCAN", "starting_structure": "a calculated one from the Alexandria database"}, "values": {"filled_shells": {"Mn 3d": {"electrons_per_atom": 5.1, "centre_eV": -4.67, "lower_mark_eV": -5.5, "upper_mark_eV": -1.9}, "N 2p": {"electrons_per_atom": 4.4, "centre_eV": -3.34, "lower_mark_eV": -5.1, "upper_mark_eV": -1.6}}, "states_at_the_fermi_level_per_eV_per_atom": 0.27, "mean_states_per_eV_per_atom_in_ranges_from_the_fermi_level": {"−1.5 to 0 eV": 0.14, "−0.3 to 0 eV": 0.32, "0 to 0.3 eV": 0.24, "0 to 1.5 eV": 0.22}, "shares_at_the_fermi_level_percent": {"N 2p": 42, "Mn 3d": 42, "Ca 3d": 11, "the rest": 5}, "states_at_the_fermi_level_per_eV_per_atom_of_its_element": {"Ca 3d": 0.077, "Mn 3d": 0.91, "N 2p": 0.23}}, "ground_state": {"method": "r²SCAN", "program": "our DFT code", "energy_above_hull_meV_per_atom": 31, "magnetic_order": "ferromagnetic"}, "notes_on_the_results": {"notes": ["Within 1.5 eV of the Fermi level the density of states, per eV and atom and averaged over about 0.1 eV, is highest (0.62) at the lower end of that range. Unaveraged, it is under 0.002, as in a gap or a very light band, from about −1.12 to −0.87 eV.", "The remaining notes are on the crystal's structure and ground state.", "Without a U, r²SCAN may turn an insulating nitride with moments into a metal: in our tests HSE06 opened a gap of over 0.3 eV in 12 of 40 such metals."]}, "run_times": {"this_property": ["Our DFT code, r²SCAN single point with density of states, 2 runs (32 atoms, 5×5×5 k-mesh, 720-point k-mesh for the density of states, spin-polarised): 2.7 to 3.1 min each on 16 vCPUs (AMD EPYC).", "Of these, the runs added for the analysis of the shells (methods run: r²SCAN) used 43 vCPU-minutes.", "Of these, the runs added for the analysis of the Fermi level (methods run: r²SCAN) used 50 vCPU-minutes.", "A calculation may also rest on runs that weren't added for it."]}}